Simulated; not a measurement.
{"formula": "V2RhIr", "space_group": "Amm2", "property": "magnetic ordering temperature, exchange couplings and magnons", "method": {"name": "r²SCAN linear response, with a classical Monte Carlo", "program": "The DFT code and UppASD 6.0.2"}, "notes": ["The spins are turned slightly, with all the electrons free to relax, and the energy is mapped on E = −Σ J e·e over pairs of unit vectors, so a positive J favours parallel spins.", "The model leaves out anisotropy, which can hold a collinear order against a small gain.", "The Curie–Weiss temperature is much rougher than an ordering temperature, and can have the wrong sign where couplings compete.", "A coupling's neighbours are the number of such pairs that an atom of its first site has, on average.", "The values leave out spin–orbit coupling."], "caution": "Some of these results are doubtful; see the notes after them.", "values": {"neel_temperature_K": null, "mean_field_temperature_K": null, "curie_weiss_temperature_K": -212, "model_keeps_the_order": false, "magnon_bandwidth_meV": null, "mean_spins_with_what_they_induce_μB": {"V": 0.33}, "chief_couplings": [{"pair": "V–V", "distance_Å": 2.35, "neighbours": 1, "spins": "opposed", "J_meV": -21.7}, {"pair": "V–V", "distance_Å": 2.8, "neighbours": 2, "spins": "parallel", "J_meV": -0.08}, {"pair": "V–V", "distance_Å": 3.4, "neighbours": 2, "spins": "opposed", "J_meV": -1.1}, {"pair": "V–V", "distance_Å": 3.4, "neighbours": 1, "spins": "opposed", "J_meV": -0.1}, {"pair": "V–V", "distance_Å": 3.66, "neighbours": 2, "spins": "opposed", "J_meV": -2.4}, {"pair": "V–V", "distance_Å": 4.41, "neighbours": 4, "spins": "parallel", "J_meV": -1.6}, {"pair": "V–V", "distance_Å": 4.41, "neighbours": 6, "spins": "opposed", "J_meV": -0.5}, {"pair": "V–V", "distance_Å": 5.6, "neighbours": 2, "spins": "parallel", "J_meV": -1.6}, {"pair": "V–V", "distance_Å": 6.21, "neighbours": 2, "spins": "opposed", "J_meV": -1.2}]}, "structure": {"cell": {"a": 2.802, "b": 5.744, "c": 6.715}, "sites": [["V", "4d", 0, 0.2046, 0], ["Rh", "2b", 0.5, 0, 0.2846], ["Ir", "2b", 0.5, 0, 0.7178]], "relaxed_in": "r²SCAN", "starting_structure": "a calculated one from the Open Quantum Materials Database"}, "ground_state": {"method": "r²SCAN", "program": "dft", "energy_above_hull_meV_per_atom": 0, "magnetic_order": "antiferromagnetic", "kind_of_order_is_decided_in_this_method": false}, "notes_on_the_results": {"notes": ["The state that began with all its spins parallel has lost its moments, and lies 1.6 meV per spin above this order in r²SCAN, which is far less than parallel spins do in the model. So its spins don't follow the model, and none of these values can be relied on.", "In this calculation it is a metal.", "All of one atom's couplings add up to: V +24.9 meV. In such a sum each counts as positive where it favours this order. The model fades them out between 12 and 24 Å, and each sum is of the faded ones, though the chief couplings are given whole. In the model, parallel spins lie 40 meV per spin above this order, with the structure held.", "Cooled in UppASD, the model ends in a spiral or canted state, 1.6 meV per spin below this order. That gain is 11.1% of the cooled state's energy. In that state the V–V pairs at 4.41 Å that are parallel in this order have a mean cosine of 0.00, and the V–V pairs at 5.60 Å that are parallel in this order have a mean cosine of −0.50.", "In a classical Monte Carlo (UppASD) the cooled state orders at 27 K, against 109 K in mean field. Since that state isn't the collinear order that was calculated, neither of its temperatures is given as a value. Couplings from small turns may not hold so far from the calculated order, so they suggest only that turning some spins would lower it. Moments this small change their size as they turn, which the model leaves out, so the temperatures may be wrong by a factor of two or more.", "The response is on a k-mesh of 1,728 points, with a smearing of 0.1 eV.", "A metal's distant couplings converge slowly. In our test on 142 metals of up to 16 atoms, by the force theorem, a k-mesh 1.5 times as fine, with the couplings faded out by 36 Å, changed the mean-field temperature by a median 1%. It changed those stiffnesses and magnon speeds that we would give as values by a median 3%, and one in ten by over 14%, and it reversed the order's stability against small turns in 9 of the metals.", "The remaining notes are on the crystal's structure and ground state.", "The magnetic order is undecided, since the lowest states are too close to rank with confidence. DFT often gives a metal weak moments that the real one lacks, so this one's may not be real."]}, "run_times": {"this_property": ["r²SCAN single point (4 atoms, 252 k-points, spin-polarised, light settings): 14 s on 4 vCPUs (AMD EPYC).", "r²SCAN single point with exchange couplings (4 atoms, 1,728 k-points, spin-polarised): 20 min on 8 vCPUs (Intel Xeon).", "UppASD, classical Heisenberg Monte Carlo temperature scan with the model's ground state (2 spins and 2,140 couplings per cell, supercells of some thousands of spins): 7.5 min on 4 vCPUs (AMD EPYC).", "Together these used 3.2 vCPU-hours."]}}